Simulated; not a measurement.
{"property": "binding energies and charge levels of a defect pair", "host": "SiGe, ordered as zinc blende (the real alloy is random)", "formula": "SiGe", "space_group": "F-43m", "defect": "P on a site of Si next to an interstitial O", "symbol": "P_Si–O_i", "method": "The defects' values and the gaps are calculated by DFT, and not measured. The main ones are the hybrid HSE06's, with r²SCAN's beside them where those were obtained. The program is the DFT code, a plane-wave PAW code, at 420 eV, with one mean-value k-point in each supercell. In every functional the cell is held at r²SCAN's lattice, and the host's sites and the distances between them are r²SCAN's. At each charge r²SCAN relaxed many starts in the small cell (sites, bonds made or broken, spins and random moves), and the best of those in the main cell. HSE06 then relaxed the best few at the charges that might be stable, with further starts where a carrier might settle on one atom. In the main cell the lowest states' energies add r²SCAN's change from that k-point to a 2×2×2 mesh. Charged cells have Kumagai and Oba's correction (Phys. Rev. B 89, 195205), by our own code, with the static permittivity. Band edges are the perfect crystal's in the same functional, a hybrid's from a coarse mesh plus r²SCAN's change to a fine one, and they aren't shifted to the measured gap. As a check of the size, r²SCAN's lowest structures were relaxed again in the large cell. There is no spin–orbit coupling, dispersion term or vibrational energy. Each run's spin is collinear and fixed. Open shells with no net spin were tried only on dangling bonds in a covalent crystal, or where some moments had turned over by themselves. Holes on separate anions were mostly tried only with parallel spins, so their net spin is undecided.", "known_error": "Against 60 measured levels of pairs, most of them in Si and none a deep one in an oxide, this method's HSE06 missed by 0.09 eV on average and by at most 0.42, so close levels or spins may be in the wrong order, and 14 of the 60 came out metastable or at or beyond a band's edge. Against 18 measured binding energies HSE06 missed by 0.21 eV on average and by at most 0.74, nearly always binding too strongly. Other functionals' values weren't checked against measurements. Levels in wide-gap oxides and nitrides are probably less sure, since they move with the share of exact exchange. The large cell moved about 95% of r²SCAN's levels and bindings by 0.09 eV or less, though it tends to move a layered host's further. Searching 61 defects again, with three times the random moves, found a lower state in HSE06 for 5 of them, by 0.2 to 0.5 eV, and at 7 of 183 stable charges.", "definitions": "The two parts are nearest neighbours of their kinds of site, and an interstitial lies beside its partner or on an atom beside it. A binding energy is the separate parts' energy less the pair's, so it's positive where they attract. At a fixed charge the parts share it in the cheapest way that their counted states allow, which may leave a hole (h⁺) or an electron (e⁻) to the crystal. At a given Fermi level each has its own stable charge, and electrons come and go at that level. A neutral defect is the lowest of its neutral state and its charged ones with their carriers given to the crystal, at the band's edge or self-trapped. Each charge has the lowest sites, shape and spin that were found for it, so a level may join states on unlike sites. Levels are thermodynamic. Stable charges, structures and unlabelled values are HSE06's. A level at or just beyond an edge is of a localised state, and may lie inside the real gap, above all where HSE06's is too narrow. Another functional's values are for the same charges, from its own valence band, and may lie outside its own gap. They're left out where no such state was obtained in it, or its lowest isn't counted. A state isn't counted if a carrier has over 30% of its weight spread on the far half of the atoms, so shallow, hydrogen-like levels are missing, and such a donor or acceptor shows as charged across the gap. Nor is one in which the host breaks down at an extreme charge, by joining its anions with more holes than the parts bring or by further atoms leaving their sites, though most that have a milder charge's shape do count, as do most pairs with v_O at +2. Such states weren't searched in full. A state's energy is its cell's less the perfect cell's, with its electrons exchanged at the valence band's top and no reservoir for its atoms. Its nearest atoms are in Å from its middle. An atom's moment is the spin in its share of the cell, which can be a neighbour's dangling bond's. A small v is a vacancy.", "notes_with_values_in_HSE06_unless_they_name_another_method": ["Some of these results are doubtful; see the notes after them."], "band_gap_eV": {"HSE06": 1.1, "r2SCAN": 0.77}, "binding_energies": {"at_fixed_charge": [{"reaction": "P_Si(+1) + O_i(0) → P_Si–O_i(+1)", "binding_eV": {"HSE06": 0.16, "r2SCAN": 0.16, "r2SCAN_in_the_large_cell": 0.16}}], "by_fermi_level_in_HSE06": [{"fermi_level": "the valence band's top", "reaction": "P_Si(+1) + O_i(0) → P_Si–O_i(+1)", "binding_eV": {"HSE06": 0.16}}, {"fermi_level": "mid-gap", "reaction": "P_Si(+1) + O_i(0) → P_Si–O_i(+1)", "binding_eV": {"HSE06": 0.16}}, {"fermi_level": "the conduction band's bottom", "reaction": "P_Si(+1) + O_i(0) → P_Si–O_i(+1)", "binding_eV": {"HSE06": 0.16}}], "between_neutral_defects_in_HSE06": {"binding_eV": {"HSE06": 0.16}, "with_their_carriers_in_the_crystal": ["P_Si–O_i(+1)", "P_Si(+1)"]}}, "stable_charges_in_HSE06": [1], "charge_transition_levels": [], "parts_alone": {"P_Si": {"stable_charges_in_HSE06": [1], "charge_transition_levels": []}, "O_i": {"stable_charges_in_HSE06": [0], "charge_transition_levels": []}}, "states": [{"method": "HSE06, with r²SCAN's change to the finer mesh in its energy", "charge": 1, "stable_for_fermi_levels_eV": [0.0, 1.1], "net_spin_μB": 0, "structure": "One P lies on a 4-fold site of Si, with 4 Ge at 2.36 to 2.42 Å and 1 O at 2.90 Å. One O lies between the sites, with 1 Si at 1.61 Å and 1 Ge at 1.76 Å. Those two atoms are 2.90 Å apart. Of the host's other atoms, these have drawn apart: Ge–Si from 2.40 to 3.25 Å.", "energy_eV": {"HSE06": -686.812}, "of_which_Kumagai_Oba_correction_eV": 0.111, "nearest_atoms": ["P -0.95 0.14 -1.09", "O 0.95 -0.14 1.09", "Si 2.13 0.44 2.03", "Ge 0.28 -1.46 0.15", "Ge -2.31 -1.24 -2.44", "Ge 0.57 1.56 -2.34", "Ge -2.18 1.55 0.44", "Ge 0.64 1.70 3.36", "Ge 3.45 1.65 0.48", "Si -0.94 -2.68 1.81"], "next_state_found": {"method": "HSE06", "higher_by_eV": {"HSE06": 0.56}, "net_spin_μB": 0, "structure": "One O lies between the sites, with 1 P at 1.56 Å and 1 Ge at 1.83 Å. One P lies 0.40 Å from a 4-fold site of Si, with 1 O at 1.56 Å and 3 Ge at 2.37 to 2.38 Å. Those two atoms are 1.56 Å apart."}}, {"method": "HSE06, with r²SCAN's change to the finer mesh in its energy", "charge": 0, "stable_for_fermi_levels_eV": null, "net_spin_μB": 1, "structure": "One O lies between the sites, with 1 Si at 1.61 Å and 1 Ge at 1.77 Å. One P lies on a 4-fold site of Si, with 4 Ge at 2.35 to 2.42 Å and 1 O at 2.87 Å. Those two atoms are 2.87 Å apart. Of the host's other atoms, these have drawn apart: Ge–Si from 2.40 to 3.27 Å. No atom near it has a moment of 0.1 μB.", "energy_eV": {"HSE06": -685.7}, "of_which_Kumagai_Oba_correction_eV": 0}, {"method": "HSE06, with r²SCAN's change to the finer mesh in its energy", "charge": -1, "stable_for_fermi_levels_eV": null, "net_spin_μB": 0, "structure": "One O lies between the sites, with 3 Si at 1.84 to 1.87 Å. One P lies on a 4-fold site of Si, with 4 Ge at 2.36 to 2.43 Å and 1 O at 2.89 Å. Those two atoms are 2.89 Å apart.", "energy_eV": {"HSE06": -684.536}, "of_which_Kumagai_Oba_correction_eV": 0.052}], "search": {"charges_tried": [-3, -2, -1, 0, 1, 2, 3], "r2SCAN_relaxations_in_the_small_cell": 410, "r2SCAN_relaxations_in_the_main_cell": 24, "HSE06_relaxations": 8}, "host_crystal": {"lattice": "relaxed in r²SCAN", "primitive_cell_Å": ["2.7725 -2.7725 0.0000", "-2.7725 0.0000 -2.7724", "2.7725 2.7725 0.0000"], "atoms_Å": ["Ge 2.7725 2.7725 0.0000", "Si 1.3863 -1.3863 -1.3862"], "static_permittivity_in_r2SCAN_xx_yy_zz": [13.0, 13.0, 13.0], "supercells": {"small": {"atoms": 64, "nearest_image_Å": 11.1}, "main": {"atoms": 216, "nearest_image_Å": 16.6, "matrix": [[3, 6, 3], [3, 0, 3], [3, 0, -3]], "k_point": [0.23, -0.23, -0.25]}, "large": {"atoms": 512, "nearest_image_Å": 22.2}}}, "notes_on_the_results": {"notes_with_values_in_HSE06_unless_they_name_another_method": ["P_Si–O_i(+1) is metastable: in r²SCAN the same atoms are 0.21 eV lower as another defect, which isn't counted and wasn't itself searched. There: One Ge lies on a 4-fold site of Si, with 1 P at 2.38 Å and 3 Ge at 2.44 to 2.47 Å. One O lies between the sites, with 1 P at 1.58 Å and 1 Si at 1.65 Å. One P lies 0.43 Å from a 4-fold site of Ge, with 1 O at 1.58 Å, 2 Si at 2.31 Å and 1 Ge at 2.38 Å.", "P_Si(+1) is metastable: in r²SCAN the same atoms are 0.15 eV lower as another defect, which isn't counted and wasn't itself searched. There: One P lies on a 4-fold site of Ge, with 3 Si at 2.35 Å and 1 Ge at 2.43 Å. One Ge lies on a 4-fold site of Si, with 1 P at 2.43 Å and 3 Ge at 2.45 to 2.46 Å. Those two atoms are 2.43 Å apart."]}, "run_times": ["search of many r²SCAN relaxations, four at a time, in the small cell, 12 runs (64 to 65 atoms): 960 to 2,127 s each on 16 vCPUs (AMD EPYC, Intel Xeon).", "r²SCAN relaxation, in the main cell, 25 runs: 5 to 11 s each on one H100.", "HSE06 band edges, in the primitive cell (2 atoms): 12 s on 32 vCPUs (AMD EPYC).", "r²SCAN band edges, in the primitive cell, 2 runs (2 atoms): 7 to 19 s each on 32 vCPUs (AMD EPYC).", "HSE06 relaxation, in the main cell, 9 runs: 10 to 32 s each on one H100.", "r²SCAN single point, in the main cell on 2×2×2 k-points, 11 runs: 7 to 14 s each on one H100.", "r²SCAN single point, in the main cell, 5 runs: 4 to 6 s each on one H100.", "r²SCAN relaxation, in the large cell, 4 runs: 13 to 39 s each on one H100."]}